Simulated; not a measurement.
{"formula": "Co6ZnP4", "space_group": "P-6m2", "property": "magnetic ground state among collinear orders", "method": {"name": "r²SCAN", "program": "dft", "known_error": "On metals of V to Ni other than oxides and halides in our tests, it told rightly whether a magnet has a net moment or is an antiferromagnet in 82 of 96, made strong magnets' net moments 14% too large on average, and gave moments to 13 of 22 that have no magnetic order. Its competing phases and elements may have used any of our builds. Put on one zero, their energies agreed within 0.13 meV per atom in nine of ten, but about one magnetic run in fifty ended in another state."}, "notes": ["The moments are spins alone, and a site's is that within a sphere whose radius is about 0.4 of its atom's shortest bond.", "A label such as Co1 counts that element's sites, in the structure's order.", "The polarisation is averaged over about 0.1 eV.", "Moments that are too large can reverse the polarisation's sign, as they do in iron.", "r²SCAN puts the magnetic metals Cr, Fe and Co too low in energy beside many of their compounds, so one that has been made can seem unstable, most of all where that element is among its competing phases.", "In our tests r²SCAN made most magnetic metals' net moments too large, a few by over half. A weak moment can be several times too large, and even a large one may not be real."], "caution": "Some of these results are doubtful; see the notes after them.", "values": {"magnetic_order": "ferromagnetic", "kind_of_order_is_decided_in_this_method": true, "net_moment_μB_per_formula_unit": 1.93, "magnetisation_T": 0.18, "site_moments_μB": {"Co1": 0.48, "Co2": 0.23}, "spin_polarisation_at_fermi_level_percent": 16, "list_of_orders": [{"order": "parallel spins", "energy_meV_per_magnetic_atom": 0}, {"order": "spins opposed in none of the Co1–Co2 pairs at 2.61 Å, 2/3 of the Co1–Co1 pairs at 3.97 Å and none of the Co1–Co2 pairs at 4.09 Å (0.2 to 0.5 μB on only 2/3 of the Co)", "energy_meV_per_magnetic_atom": 15.7}, {"order": "spins opposed in half of the Co1–Co2 pairs at 2.61 Å, none of the Co1–Co1 pairs at 3.97 Å and half of the Co1–Co2 pairs at 4.09 Å", "energy_meV_per_magnetic_atom": 18.7}]}, "structure": {"cell": {"a": 6.547, "c": 3.278}, "sites": [["Co", "3j", 0.5356, 0.4644, 0], ["Co", "3k", 0.1959, 0.8041, 0.5], ["Zn", "1a", 0, 0, 0], ["P", "1c", "1/3", "2/3", 0], ["P", "3k", 0.8151, 0.1849, 0.5]], "relaxed_in": "r²SCAN", "starting_structure": "a calculated one, made by putting other elements into a structure from the Materials Project or the Crystallography Open Database and relaxing it with the learned potential PET-OMat"}, "ground_state": {"method": "r²SCAN", "program": "dft", "energy_above_hull_meV_per_atom": 25}, "notes_on_the_results": {"notes": ["By their coarse meshes of k-points, the list's energies can be several meV off.", "This is the lowest state found from 11 collinear starts. The list's distances and energies, per magnetic atom, are from rougher runs with fewer k-points, on the structure relaxed from parallel spins. With the two compared states relaxed and with the full k-points, the best other state lies 14.8 meV per magnetic atom higher. The list leaves out further states, from +32 up. The atoms that count as magnetic here are half of the Co."]}}